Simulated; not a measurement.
{"title": "On amorphous Al₂O₃ with 7.2 F per nm², HBr hands one Br to one Al atom, and leaves with one of the surface's halogen atoms", "sort": "barrier of a ligand exchange", "process": "A model of a step in thermal atomic layer etching. Materials and reagents are varied systematically, so this pair needn't be a known or workable etch.", "equation": "F* + HBr → Br* + HF", "notation": "A star marks what is bound to the surface. Each gas is the one written molecule, though some would condense or form dimers, as those of Al and Ga do strongly.", "surface": "amorphous Al₂O₃ with 7.2 F per nm². The reacting atom is one of the top Al atoms, chosen for its bonds to F. It starts with 2 O and 2 F as neighbours, of which 1 F is terminal. Only paths that hand the ligand to that atom were searched.", "series": [{"series": "On fluorides and fluorinated surfaces, HBr hands one Br to a metal atom, and leaves with one of the surface's halogen atoms", "what_changes": "the surface", "here": "amorphous Al₂O₃ with 7.2 F per nm²"}, {"series": "On surfaces of Al₂O₃ that end in a halide, HBr hands one Br to a metal atom, and leaves with one of the surface's halogen atoms", "what_changes": "the face or the site", "here": "amorphous Al₂O₃ with 7.2 F per nm²"}, {"series": "On amorphous Al₂O₃ with 7.2 F per nm², a reagent hands one Br to one Al atom, and leaves with one of the surface's halogen atoms", "what_changes": "the reagent", "here": "HBr"}, {"series": "On amorphous Al₂O₃ with 7.2 F per nm², HL hands one L to one Al atom, and leaves with one of the surface's halogen atoms", "what_changes": "the ligand L", "here": "Br"}], "method": {"slab": "The slab was cut from a glass that the learned potential PET-MAD-S 1.6 quenched from the melt, and that r²SCAN+rVV10 relaxed to zero stress. Its lower part is held, and carries three split water molecules. That potential placed the water, and annealed the slab, and r²SCAN+rVV10 then chose among several forms. The top's F atoms took the places of the hydroxyls from four split water molecules. A search with that potential then led to a lower form of its top, which DFT confirmed and relaxed. For this record DFT relaxed all but the 52 held atoms of the slab's 103 (Al₃₆H₆O₅₃F₈), in a periodic cell of 10.36 by 10.70 Å at 90° (1.11 nm²) that is 27.5 Å high.", "dft": "Plane-wave PAW DFT, with a cutoff of 570 eV (around which the plane waves fade out), the Γ point alone, Gaussian smearing of 0.02 eV and a dipole correction. Each gas is one molecule in a box, at the same cutoff. Structures were converged on r²SCAN+rVV10's own forces, to 0.03 eV/Å unless a doubt says otherwise, by our optimiser, in which a learned potential only chooses the next point. Each energy is then a single point with a search for lower electronic states, magnetic ones included. The values in HSE06-D3(BJ), rev-vdW-DF2, RPBE and ωB97M-V are such single points on r²SCAN+rVV10's structures, and not those methods' own minima or saddles. RPBE has no dispersion term, so can put a state that dispersion binds, as it does a large adsorbed molecule, far too high.", "search": "Paths were searched with the potential PET-MAD (PET-MAD-S 1.6, learned from r²SCAN without spin), with D3(BJ) added. From 13 choices of reacting atoms it relaxed 220 poses with the bonds half made, tried to climb from 35 of them to saddles, and drove the bonds from 20 other starts, and found 42 paths, repeats included. The choices were of these sorts: H goes to a terminal F of the same Al atom; H goes to a terminal F that isn't bonded to that Al atom; H goes to a bridging F of the same Al atom; H goes to a bridging F that isn't bonded to that Al atom. 6 of the lowest paths were then tried in DFT. The record gives one that runs downhill from the gas if there is one, and otherwise the lowest, preferring those without side reactions. Each saddle has a negative curvature in DFT, and was followed down on both sides. A lower path, or another reaction altogether, may exist. Any barrier between the gas and the path's start wasn't searched for in DFT. Where a path's products lie above its saddle, it was ranked mostly by their energy in the potential. The potential also searched for deeper bound states, from about 30 starts in which the ligand had already passed. By the potential, none was deep enough for its rise to the products to exceed the path's largest.", "zero_point_terms": "They are harmonic, from the vibrations of 7 atoms at and around the reacting bonds, with all the others held.", "warnings": "The optimiser's points go through the program's interface for dynamics, which can warn of a trajectory's energy whenever the search jumps to an unrelated structure. A real change of electronic state at a given structure shows against its single point, and is then listed as a doubt."}, "known_errors": ["This sort missed our check against the temperatures at which chlorosilanes begin to exchange Cl for F on fluoride powders, which tests only an order. Over 14 cases, the path's highest point over the free reagent in r²SCAN+rVV10 put 16 of 22 like pairs (73%) in the measured order, where the mark was 75% and chance gives 50%. No other reagent or sort of surface was tested. Si(CH₃)₄, which doesn't react, lay above SiCl₄ on 5 of the 5 fluorides that have both values, where the mark was 5 of 6. No single step's measured barrier was found.", "A search with twice the effort and another seed led DFT to a highest saddle or a product over 0.1 eV lower in 8 of 28 repeated cases (by up to 1.19 eV), and to another sort of outcome in 3. On bare oxides alone, it found a lower one in 4 of 7. A finer k-mesh changed 14 cases' energies by 0.003 eV on average (0.4% of their mean size), and by at most 0.01.", "Molecules and crystals passed our check of the changes between like cases, against measured or tabulated enthalpies, which include the vibrations that these energies lack. r²SCAN+rVV10's mean errors, with their shares of the enthalpies' mean size, were 0.17 eV (5%) for 19 sublimations of halides, 0.10 eV (9%) for 13 gaseous dimers and adducts, 0.31 eV (33%) for 9 gas reactions that each exchange two to four F for Cl (half of it from InF₃ alone) and 0.33 eV (35%) for 4 reactions that form gaseous acetylacetonates. In the first two groups its values mostly lie above the enthalpies. On r²SCAN+rVV10's structures the four shares were 4, 8, 50 and 52% in HSE06-D3(BJ); 11, 10, 39 and 46% in rev-vdW-DF2; 43, 42, 41 and 53% in RPBE; 4, 5, 35 and 24% in ωB97M-V.", "Energies are electronic ones, extrapolated to no smearing, with no zero-point, thermal or entropy terms and no spin–orbit coupling. They hold for this slab and coverage, and the slab's size wasn't varied for this case."], "doubts": ["This is one patch of 1.1 nm² of one glass, whose sites differ from each other and from other patches'.", "Some of these results are doubtful; see the notes after them."], "reacting_bonds": {"site_and_mechanism": "H goes to a terminal F of the same Al atom", "bonds_to_form": ["Br105–Al84", "H104–F101"], "bonds_to_break": ["H104–Br105"], "bonds_free_to_break_or_stay": ["F101–Al84"]}, "outcome": "One saddle was found on the path. The step's largest rise is from the path's start to the products apart.", "values": [{"quantity": "barrier", "definition": "The energy of the saddle less that of the path's start.", "eV": {"r²SCAN+rVV10": 0.76, "HSE06-D3(BJ)": 0.76, "rev-vdW-DF2": 0.75, "RPBE": 0.67, "ωB97M-V": 0.9}, "agreement": "The slab's 4 methods with dispersion span 0.15 eV, or 20% of r²SCAN+rVV10's value.", "zero_point_term_to_add_eV": {"r²SCAN+rVV10": -0.05}}, {"quantity": "saddle's energy from the gas", "definition": "The energy of the saddle less that of the reactants apart. It's negative where the saddle lies below the gas's level.", "eV": {"r²SCAN+rVV10": 0.16, "HSE06-D3(BJ)": 0.14, "rev-vdW-DF2": 0.21, "RPBE": 0.48, "ωB97M-V": 0.33}, "agreement": "The slab's 4 methods with dispersion agree on the sign, and span 0.19 eV, or 119% of r²SCAN+rVV10's value. RPBE, without dispersion, has the same sign as r²SCAN+rVV10.", "zero_point_term_to_add_eV": {"r²SCAN+rVV10": 0.0}}, {"quantity": "reverse barrier", "definition": "The energy of the saddle less that of the path's end.", "eV": {"r²SCAN+rVV10": 0.38, "HSE06-D3(BJ)": 0.42, "rev-vdW-DF2": 0.33, "RPBE": 0.24, "ωB97M-V": 0.56}, "agreement": "The slab's 4 methods with dispersion span 0.23 eV, or 61% of r²SCAN+rVV10's value.", "zero_point_term_to_add_eV": {"r²SCAN+rVV10": -0.11}}, {"quantity": "largest rise", "definition": "Each method's own largest rise from one state to a later one, between the reactants and the products, among the states that it calculated. In r²SCAN+rVV10 it's from the path's start to the products apart.", "eV": {"r²SCAN+rVV10": 0.85, "HSE06-D3(BJ)": 0.76, "rev-vdW-DF2": 0.8, "RPBE": 0.67, "ωB97M-V": 0.9}, "agreement": "The slab's 4 methods with dispersion span 0.14 eV, or 16% of r²SCAN+rVV10's value.", "zero_point_term_to_add_eV": {"r²SCAN+rVV10": 0.0}}, {"quantity": "adsorption energy", "definition": "The energy of the path's start less that of the reactants apart. It's negative where the gas binds, before it reacts. Only places near the reacting sites were searched.", "eV": {"r²SCAN+rVV10": -0.6, "HSE06-D3(BJ)": -0.62, "rev-vdW-DF2": -0.53, "RPBE": -0.19, "ωB97M-V": -0.58}, "agreement": "The slab's 4 methods with dispersion agree on the sign, and span 0.09 eV, or 15% of r²SCAN+rVV10's value. RPBE, without dispersion, has the same sign as r²SCAN+rVV10.", "zero_point_term_to_add_eV": {"r²SCAN+rVV10": 0.05}}, {"quantity": "reaction energy", "definition": "The energy of the products apart less that of the reactants apart. It's negative where the step releases energy. The surface after was relaxed from this path's end, and may not be in its lowest form.", "eV": {"r²SCAN+rVV10": 0.25, "HSE06-D3(BJ)": 0.09, "rev-vdW-DF2": 0.26, "RPBE": 0.32, "ωB97M-V": 0.21}, "agreement": "The slab's 4 methods with dispersion agree on the sign, and span 0.17 eV, or 68% of r²SCAN+rVV10's value. RPBE, without dispersion, has the same sign as r²SCAN+rVV10.", "zero_point_term_to_add_eV": {"r²SCAN+rVV10": 0.05}}, {"quantity": "reaction energy before anything leaves", "definition": "The energy of the path's end less that of the reactants apart.", "eV": {"r²SCAN+rVV10": -0.22, "HSE06-D3(BJ)": -0.28, "rev-vdW-DF2": -0.11, "RPBE": 0.24, "ωB97M-V": -0.24}, "agreement": "The slab's 4 methods with dispersion agree on the sign, and span 0.17 eV, or 77% of r²SCAN+rVV10's value. RPBE, without dispersion, has the opposite sign to r²SCAN+rVV10.", "zero_point_term_to_add_eV": {"r²SCAN+rVV10": 0.12}}, {"quantity": "desorption energy of what leaves", "definition": "The energy of the products apart less that of the path's end. It includes the surface's relaxation afterwards, and no barrier to it was searched for.", "eV": {"r²SCAN+rVV10": 0.47, "HSE06-D3(BJ)": 0.37, "rev-vdW-DF2": 0.38, "RPBE": 0.08, "ωB97M-V": 0.45}, "agreement": "The slab's 4 methods with dispersion agree on the sign, and span 0.10 eV, or 21% of r²SCAN+rVV10's value. RPBE, without dispersion, has the same sign as r²SCAN+rVV10.", "zero_point_term_to_add_eV": {"r²SCAN+rVV10": -0.07}}], "rate_constants": {"about": "log₁₀ of rates in s⁻¹ over one saddle at one site, by harmonic transition-state theory. Each takes its method's energies, and r²SCAN+rVV10's quantum vibrations of the atoms that the zero-point terms cover, with those under 50 cm⁻¹ raised to that. The spread is that of the methods with dispersion. It isn't the whole error, since tunnelling, other paths, anharmonic motion and the other atoms' entropy are left out. None is given where a barrier is too low for the theory, or from a molecule that the method binds by under 3kT. They haven't been checked against measurements, and aren't rates of growth or etching.", "tables": [{"of": "From the gas over the saddle. It's for a free site and an ideal gas at 1 Torr, and holds while adsorbed molecules mostly desorb again. None is given where they would mostly fill the site.", "rates": [{"celsius": 150, "log10_per_second": {"r²SCAN+rVV10": 0.5, "HSE06-D3(BJ)": 0.6, "rev-vdW-DF2": -0.2, "RPBE": -3.4, "ωB97M-V": -1.5}, "spread_in_decades": 2.1}, {"celsius": 250, "log10_per_second": {"r²SCAN+rVV10": 0.9, "HSE06-D3(BJ)": 1.0, "rev-vdW-DF2": 0.3, "RPBE": -2.3, "ωB97M-V": -0.8}, "spread_in_decades": 1.8}, {"celsius": 350, "log10_per_second": {"r²SCAN+rVV10": 1.1, "HSE06-D3(BJ)": 1.2, "rev-vdW-DF2": 0.7, "RPBE": -1.5, "ωB97M-V": -0.2}, "spread_in_decades": 1.4}]}, {"of": "From the path's start over the saddle. The molecule can desorb instead, so this doesn't rank gases by how readily they react.", "rates": [{"celsius": 150, "log10_per_second": {"r²SCAN+rVV10": 3.9, "HSE06-D3(BJ)": 3.8, "rev-vdW-DF2": 4.0, "RPBE": 4.9, "ωB97M-V": 2.1}, "spread_in_decades": 1.9}, {"celsius": 250, "log10_per_second": {"r²SCAN+rVV10": 5.5, "HSE06-D3(BJ)": 5.4, "rev-vdW-DF2": 5.6, "RPBE": 6.3, "ωB97M-V": 4.1}, "spread_in_decades": 1.5}, {"celsius": 350, "log10_per_second": {"r²SCAN+rVV10": 6.6, "HSE06-D3(BJ)": 6.5, "rev-vdW-DF2": 6.6, "RPBE": null, "ωB97M-V": 5.4}, "spread_in_decades": 1.2}]}, {"of": "Backwards from the path's end over the saddle. The molecule can desorb instead, so this doesn't rank gases by how readily they react.", "rates": [{"celsius": 150, "log10_per_second": {"r²SCAN+rVV10": 8.9, "HSE06-D3(BJ)": 8.4, "rev-vdW-DF2": 9.5, "RPBE": null, "ωB97M-V": 6.7}, "spread_in_decades": 2.8}, {"celsius": 250, "log10_per_second": {"r²SCAN+rVV10": 9.4, "HSE06-D3(BJ)": 9.1, "rev-vdW-DF2": 10.0, "RPBE": null, "ωB97M-V": 7.7}, "spread_in_decades": 2.3}, {"celsius": 350, "log10_per_second": {"r²SCAN+rVV10": 9.8, "HSE06-D3(BJ)": 9.5, "rev-vdW-DF2": 10.3, "RPBE": null, "ωB97M-V": 8.3}, "spread_in_decades": 2.0}]}]}, "notes": ["The potential also found a route to the products apart with no saddle, whose top it puts at +0.2 eV, so the gas may be able to leave without crossing this one."], "states": {"about": "All of these are r²SCAN+rVV10's, unless a key names another method. An atom's number is its place in the cell, and a bonded neighbour is any atom within about 1.3 times the sum of the covalent radii, which at a saddle can be a mere contact. Energies count from the surface before the step, with any arriving gas far away. An imaginary wavenumber is from DFT's curvature along a direction that the optimiser's model gave, so its size is a lower limit. Stiff vibrations are the harmonic ones above 1300 cm⁻¹, of the atoms around the reacting bonds alone. A slab's gap and edges are those of the whole thin slab at its k-points, surface states and underside included, so they aren't the material's own. Where a molecule has no bound empty level, its LUMO is a state of its box. The dipole is the whole cell's, and is positive where its positive end is on top.", "in_order": [{"state": "the surface before the step", "is": "a minimum", "lengths_Å": {"F101–Al84": 1.64}, "bonded_neighbours_Å": {"Al84": "F101 1.64, F100 1.75, O86 1.78, O87 1.80", "F101": "Al84 1.64"}, "bader_charges_e": {"Al84": 2.6, "F101": -0.87}, "gap_eV": {"r²SCAN+rVV10": 4.63, "HSE06-D3(BJ)": 5.66}, "band_edges_from_the_vacuum_eV": {"r²SCAN+rVV10": {"highest_filled": -8.27, "lowest_empty": -3.63}, "HSE06-D3(BJ)": {"highest_filled": -9.13, "lowest_empty": -3.47}}, "dipole_e_Å": -1.2}, {"state": "the arriving gas", "is": "a molecule of HBr", "lengths_Å": {"H104–Br105": 1.42}, "stiff_vibrations_per_cm": [2637], "bonded_neighbours_Å": {"H104": "Br105 1.42", "Br105": "H104 1.42"}, "bader_charges_e": {"H104": 0.13, "Br105": -0.13}, "homo_lumo_gap_eV": {"r²SCAN+rVV10": 6.8, "HSE06-D3(BJ)": 7.32}}, {"state": "the path's start", "is": "a minimum", "energy_eV": -0.6, "lengths_Å": {"Br105–Al84": 4.75, "H104–F101": 1.98, "H104–Br105": 1.44, "F101–Al84": 1.67}, "stiff_vibrations_per_cm": [2373], "bonded_neighbours_Å": {"Al84": "F101 1.67, F100 1.74, O86 1.79, O87 1.79", "F101": "Al84 1.67", "H104": "Br105 1.44", "Br105": "H104 1.44, Al89 2.83"}, "bader_charges_e": {"Al84": 2.6, "F101": -0.87, "H104": 0.25, "Br105": -0.21, "sum over the atoms from the gas": 0.04}, "gap_eV": {"r²SCAN+rVV10": 4.64, "HSE06-D3(BJ)": 5.67}, "dipole_e_Å": -0.97, "other_bonds_since_the_reactants": "Al89–Br105 formed"}, {"state": "the saddle", "is": "a saddle", "energy_eV": 0.16, "lengths_Å": {"Br105–Al84": 2.65, "H104–F101": 1.22, "H104–Br105": 1.64, "F101–Al84": 1.78}, "angles_deg": {"H104–Br105–Al84": 54, "F101–Al84–Br105": 73, "Br105–H104–F101": 143, "Al84–F101–H104": 90}, "imaginary_wavenumber_per_cm": 283, "stiff_vibrations_per_cm": [1337], "bonded_neighbours_Å": {"Al84": "F100 1.75, F101 1.78, O86 1.79, O87 1.81, Br105 2.65", "F101": "H104 1.22, Al84 1.78", "H104": "F101 1.22, Br105 1.64", "Br105": "H104 1.64, Al84 2.65"}, "bader_charges_e": {"Al84": 2.59, "F101": -0.8, "H104": 0.5, "Br105": -0.54}, "gap_eV": {"r²SCAN+rVV10": 4.48, "HSE06-D3(BJ)": 5.25}, "dipole_e_Å": -1.2, "other_bonds_since_the_reactants": "Al75–F100 formed, and Al63–F100 parted"}, {"state": "the path's end", "is": "a minimum", "energy_eV": -0.22, "lengths_Å": {"Br105–Al84": 2.24, "H104–F101": 0.94, "H104–Br105": 3.81, "F101–Al84": 2.82}, "stiff_vibrations_per_cm": [3806], "bonded_neighbours_Å": {"Al84": "F100 1.77, O86 1.78, O87 1.81, Br105 2.24", "F101": "H104 0.94", "H104": "F101 0.94", "Br105": "Al84 2.24"}, "bader_charges_e": {"Al84": 2.54, "F101": -0.76, "H104": 0.75, "Br105": -0.78}, "gap_eV": {"r²SCAN+rVV10": 4.16, "HSE06-D3(BJ)": 4.9}, "dipole_e_Å": -1.2}, {"state": "the surface after the step", "is": "a minimum", "lengths_Å": {"Br105–Al84": 2.24}, "bonded_neighbours_Å": {"Al84": "F100 1.75, O86 1.78, O87 1.80, Br105 2.24", "Br105": "Al84 2.24"}, "bader_charges_e": {"Al84": 2.54, "Br105": -0.79}, "gap_eV": {"r²SCAN+rVV10": 4.29, "HSE06-D3(BJ)": 5.03}, "band_edges_from_the_vacuum_eV": {"r²SCAN+rVV10": {"highest_filled": -7.87, "lowest_empty": -3.58}, "HSE06-D3(BJ)": {"highest_filled": -8.43, "lowest_empty": -3.41}}, "dipole_e_Å": -1.17}, {"state": "the leaving gas", "is": "a molecule of HF", "lengths_Å": {"H104–F101": 0.92}, "stiff_vibrations_per_cm": [4091], "bonded_neighbours_Å": {"F101": "H104 0.92", "H104": "F101 0.92"}, "bader_charges_e": {"F101": -0.72, "H104": 0.72}, "homo_lumo_gap_eV": {"r²SCAN+rVV10": 9.74, "HSE06-D3(BJ)": 10.74}}]}, "structures": {"about": "Positions in Å of the reacting groups and the atoms that hold them, with the vacuum along +z. The minima and saddles are r²SCAN+rVV10's. The slab is periodic in its plane, so two bonded atoms may be printed a cell apart.", "the path's start": "Al84 7.91 0.09 15.73; O86 7.70 1.86 15.76; O87 6.58 -0.64 14.76; Al89 7.81 -4.88 15.23; F100 9.53 0.27 15.14; F101 7.98 -0.86 17.10; H104 7.48 -2.72 17.55; Br105 7.09 -4.08 17.85", "the saddle": "Al84 7.54 0.17 16.12; O86 7.50 1.91 15.69; O87 6.55 -0.62 14.84; Al89 7.80 -4.94 15.09; F100 9.27 0.37 16.00; F101 6.52 0.37 17.57; H104 6.87 -0.73 17.97; Br105 7.88 -1.98 17.63", "the path's end": "Al84 7.86 0.12 15.77; O86 7.69 1.89 15.79; O87 6.59 -0.66 14.74; Al89 7.78 -4.92 15.09; F100 9.34 0.28 14.82; F101 5.35 0.15 17.05; H104 4.76 -0.50 16.71; Br105 8.43 -1.05 17.59"}, "notes_on_the_results": {"doubts": ["Another proposed path, which might be lower, came to nothing in DFT. It reacted in another way first.", "In the path's start, from which the barrier counts, the gas is bonded to Al89 and not to the reacting site. It binds there by 0.60 eV in r²SCAN+rVV10, so much of that value may be its release, and not the reaction's own barrier."]}, "run_times": ["search for a molecule's low forms with the learned potential OrbMol-v2, 2 runs (2 atoms): 9 to 16 s each on 8 vCPUs (AMD EPYC).", "search for the step's paths with the learned potential PET-MAD and D3(BJ) (105 atoms): 3,182 s on 16 vCPUs (Intel Xeon).", "r²SCAN+rVV10 relaxation, with the learned potential PET-MAD choosing the steps, 10 runs (103 to 105 atoms): 33 to 117 s each on 16 vCPUs (AMD EPYC, Intel Xeon).", "r²SCAN+rVV10 single point, with a search for lower electronic states, 13 runs (103 to 105 atoms): 40 to 153 s each on 16 vCPUs (AMD EPYC, Intel Xeon, Intel Xeon 6975P-C).", "r²SCAN+rVV10 relaxation of a molecule in the DFT code, with the learned potential PET-MAD choosing the steps, 3 runs (2 atoms): 12 to 34 s each on 8 vCPUs (AMD EPYC, Intel Xeon).", "r²SCAN+rVV10 single point of a molecule in the DFT code, with a search for lower electronic states, 5 runs (2 atoms): 13 to 36 s each on 8 vCPUs (AMD EPYC, Intel Xeon).", "r²SCAN+rVV10 search for saddles and their ends in the DFT code, with the learned potential PET-MAD choosing the steps (105 atoms): 8,895 s on 16 vCPUs (Intel Xeon).", "rev-vdW-DF2 single point of a molecule in the DFT code, with a search for lower electronic states, 4 runs (2 atoms): 15 to 38 s each on 8 vCPUs (AMD EPYC, Intel Xeon).", "RPBE single point of a molecule in the DFT code, with a search for lower electronic states, 4 runs (2 atoms): 7 to 9 s each on 8 vCPUs (AMD EPYC, Intel Xeon).", "HSE06-D3(BJ) single point of a molecule in the DFT code, with a search for lower electronic states, 4 runs (2 atoms): 15 to 41 s each on 8 vCPUs (AMD EPYC, Intel Xeon).", "ωB97M-V single point of a molecule in the DFT code, with a search for lower electronic states, 4 runs (2 atoms): 32 to 121 s each on 8 vCPUs (AMD EPYC, Intel Xeon).", "rev-vdW-DF2 single point, with a search for lower electronic states, 3 runs (103 atoms): 48 to 57 s each on 16 vCPUs (AMD EPYC, Intel Xeon).", "RPBE single point, with a search for lower electronic states, 3 runs (103 atoms): 21 to 74 s each on 16 vCPUs (AMD EPYC, Intel Xeon).", "HSE06-D3(BJ) single point, with a search for lower electronic states, 2 runs (103 atoms): 11 to 14 s each on one H200.", "ωB97M-V single point, with a search for lower electronic states, 2 runs (103 atoms): 21 to 22 s each on one H200.", "rev-vdW-DF2 single points on 4 structures in the DFT code, with a search for lower electronic states (105 atoms): 157 s on 16 vCPUs (Intel Xeon).", "RPBE single points on 4 structures in the DFT code, with a search for lower electronic states (105 atoms): 129 s on 16 vCPUs (Intel Xeon 6975P-C).", "HSE06-D3(BJ) single points on 4 structures in the DFT code, with a search for lower electronic states (105 atoms): 69 s on one H100.", "ωB97M-V single points on 4 structures in the DFT code, with a search for lower electronic states (105 atoms): 107 s on one H100.", "r²SCAN+rVV10 force constants by finite differences in the DFT code, 5 runs (103 to 105 atoms): 223 to 501 s each on 16 vCPUs (AMD EPYC, Intel Xeon).", "r²SCAN+rVV10 force constants by finite differences in the DFT code, 2 runs (2 atoms): 31 to 103 s each on 8 vCPUs (AMD EPYC, Intel Xeon).", "search for bound states with the learned potential PET-MAD and D3(BJ) (105 atoms): 331 s on 16 vCPUs (AMD EPYC).", "search for low forms with the learned potential PET-MAD and D3(BJ) (103 atoms): 1,567 s on 16 vCPUs (AMD EPYC).", "HSE06-D3(BJ) single point, with a search for lower electronic states (103 atoms): 144 s on 16 vCPUs (AMD EPYC).", "ωB97M-V single point, with a search for lower electronic states (103 atoms): 844 s on 16 vCPUs (Intel Xeon).", "r²SCAN+rVV10 relaxation of a molecule in the DFT code, with the learned potential OrbMol-v2 choosing the steps, 2 runs (2 atoms): 12 to 13 s each on 16 vCPUs (AMD EPYC)."]}